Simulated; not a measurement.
{"material": "amorphous Ge₄₅Te₃₉Se₁₆", "nominal_atomic_percent": {"Ge": 45.0, "Se": 16.0, "Te": 39.0}, "how_its_cells_were_made": "A learned potential (a NEP) cooled 6 melts of about 100 atoms (starting temperature 1200 K) at 0.7 to 2.1 K/ps, under 0.3 GPa, and another, PET-MAD, annealed them. VASP, in r²SCAN+rVV10 without spin, then relaxed each glass's atoms and volume at 0 K. The melts were cooled under a load, which was chosen to bring six trial glasses near their measured densities. So fast a quench leaves more disorder than a real glass has, and the composition may really crystallise or unmix.", "remarks": ["Some of these results are doubtful; see the notes after them."], "cell": "Number 5 of 5. One cell's values scatter about the glass's.", "atoms_in_the_cell": {"Ge": 45, "Se": 16, "Te": 39}, "structure": {"method": "A learned potential's quench, last relaxed in r²SCAN+rVV10 by our DFT code.", "cubic_cell_side_angstrom": 14.452, "positions_angstrom": {"Ge": [[2.93, 1.53, 4.4], [12.99, 10.75, 13.5], [13.78, 1.89, 5.5], [14.4, 13.42, 7.32], [10.52, 2.91, 11.73], [10.26, 6.43, 13.04], [4.38, 10.95, 4.73], [7.0, 7.04, 4.28], [6.76, 10.57, 9.67], [4.89, 6.19, 1.18], [14.26, 2.73, 3.05], [9.42, 13.73, 7.29], [0.22, 9.62, 5.02], [1.86, 13.66, 4.27], [11.27, 10.27, 1.84], [8.88, 8.54, 7.94], [9.08, 0.77, 10.84], [9.16, 9.99, 0.46], [2.5, 6.41, 5.05], [12.47, 5.95, 4.34], [6.35, 11.84, 14.21], [6.42, 0.32, 4.52], [8.49, 5.22, 3.22], [13.34, 11.8, 10.18], [10.15, 7.09, 10.53], [3.61, 9.02, 8.48], [6.42, 1.88, 8.98], [2.35, 6.39, 1.13], [13.01, 0.55, 10.27], [5.27, 0.43, 12.23], [3.71, 3.41, 10.16], [4.22, 4.12, 12.53], [6.87, 3.28, 0.16], [5.02, 9.06, 6.41], [3.91, 10.24, 12.03], [5.08, 14.2, 8.49], [8.63, 1.45, 4.26], [13.06, 4.93, 10.56], [10.43, 7.51, 4.5], [12.48, 0.1, 14.4], [9.03, 13.63, 1.49], [1.48, 4.65, 6.73], [1.85, 7.34, 11.9], [13.99, 7.77, 10.75], [5.62, 11.76, 2.31]], "Se": [[8.18, 13.46, 13.72], [3.4, 1.08, 10.61], [9.15, 10.61, 9.01], [4.98, 1.93, 5.55], [0.52, 13.62, 10.18], [10.64, 4.67, 9.97], [13.95, 13.88, 4.79], [5.28, 3.94, 8.49], [0.05, 10.13, 11.67], [11.44, 9.75, 4.17], [5.16, 14.21, 2.56], [13.41, 9.5, 0.99], [10.0, 4.11, 13.74], [14.04, 12.88, 13.51], [8.96, 1.56, 1.87], [10.31, 0.06, 5.11]], "Te": [[6.61, 9.82, 12.42], [11.19, 13.23, 11.1], [8.76, 3.75, 5.46], [11.55, 13.02, 2.03], [1.48, 4.62, 9.43], [13.29, 2.53, 11.99], [2.37, 9.94, 3.24], [7.63, 6.92, 9.52], [7.67, 9.29, 5.68], [8.98, 1.83, 8.31], [1.68, 1.95, 6.76], [2.8, 12.5, 6.44], [2.27, 3.8, 3.05], [6.8, 13.12, 6.53], [4.13, 7.4, 10.51], [1.81, 5.0, 13.27], [3.19, 11.31, 9.54], [13.1, 11.11, 7.7], [2.49, 8.73, 14.08], [9.63, 7.35, 0.94], [1.5, 8.15, 7.08], [1.46, 12.38, 2.07], [0.33, 0.95, 1.2], [12.97, 6.43, 12.96], [0.08, 7.31, 3.58], [5.19, 6.44, 6.2], [12.35, 0.93, 7.74], [6.86, 13.21, 10.32], [5.84, 8.36, 2.3], [3.92, 12.67, 13.39], [10.6, 10.25, 12.6], [13.26, 4.65, 6.57], [5.94, 4.24, 2.66], [4.33, 2.2, 14.28], [6.15, 5.76, 13.28], [12.29, 4.23, 2.34], [8.11, 11.96, 3.23], [11.07, 7.45, 7.14], [7.17, 2.61, 11.46]]}}, "density": {"method": "The volume that VASP's r²SCAN+rVV10 gave after the learned potential's quench.", "known_error": "It was about 4% under the measured density in 32 chalcogenide glasses and films.", "g_per_cm3": 5.23}, "thermal_conductivity": {"method": "Calculated by the harmonic theory of Allen and Feldman, in r²SCAN+rVV10 without spin, by our plane-wave PAW DFT code. That relaxed the cell's atoms again at its volume, to 0.003 eV/Å, and found its force constants by perturbation theory, at 300 eV and Γ. They were interpolated to 4×4×4 wavevectors. The long-ranged forces of the Born charges are left out in this cell, where the filled and empty levels at that k-point, which may be a defect's, lie within 0.5 eV, and the levels there are smeared by 0.05 eV. A mode's diffusivity sums its couplings to the others by the heat flux, and we gave that sum's delta function a Gaussian's standard deviation of 0.35 meV, which is four spacings of the lower half of the modes. The modes have Bose–Einstein statistics, and the structure is frozen at every temperature. Anharmonicity, the long free paths of sound waves, any electrons' heat and a film's interfaces are left out.", "known_error": "It usually reads low, and it failed its check on changes. For about 35 chalcogenide glasses and films at room temperature, it gave a median of about 0.75 of the measured value, and 0.6 to 1.15 for eight in ten. Most bulk selenides read about 0.7, as did Ge₂Sb₂Te₅, the best-measured film, while one laboratory's films and two Te-rich glasses mostly read high. It followed the changes among bulk Ge–Ga–Se glasses, but among like tellurides it did worse than assuming none. Other temperatures are unchecked, and many such glasses soften or crystallise below 600 K.", "at_300_k_w_per_m_k": 0.152, "along_x_y_and_z_at_300_k_w_per_m_k": [0.129, 0.162, 0.165], "by_temperature_w_per_m_k": {"100 K": 0.141, "150 K": 0.147, "200 K": 0.15, "250 K": 0.151, "300 K": 0.152, "400 K": 0.153, "500 K": 0.153, "600 K": 0.153}}, "notes_on_the_results": {"remarks": ["2 of the 6 melts showed Bragg peaks at first, and ended amorphous only when cooled again, faster.", "1 of the 6 melts ended with crystallites or stacked layers, and is left out."]}, "run_times": ["r²SCAN+rVV10 relaxation, perturbation theory and Allen–Feldman sums in our DFT code (100 atoms): 1,002 s on 16 vCPUs (AMD EPYC)."]}